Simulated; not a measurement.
{"formula": "Ba2Pd4SbAs3", "space_group": "P-4m2", "property": "Bader charges", "method": {"name": "r²SCAN, with Bader's analysis of the density", "program": "our DFT code", "known_error": "In our tests on over 100 crystals, our DFT code's and VASP's mean charges of an element differed by 0.01 e in the median, and by about 0.3 e at most, in perchlorates, where our DFT code's match a calculation with all the electrons."}, "notes": ["Sites are numbered by element in the order of the structure's list, and are given only where an element's atoms differ by 0.05 e or more.", "A Bader charge is not an oxidation state: in a salt it's usually smaller, and in an alloy it also counts how the atoms share the space.", "Our own script averages the atoms' charges, and gives any maximum of the density on a bond between two like atoms of a non-metal or metalloid to those atoms.", "Electrons between the atoms, as in an electride, count as an atom's unless the density has a maximum there.", "The values leave out spin–orbit coupling."], "structure": {"cell": {"a": 4.585, "c": 10.451}, "sites": [["Ba", "2g", 0, 0.5, 0.2411], ["Pd", "1a", 0, 0, 0], ["Pd", "1b", 0.5, 0.5, 0], ["Pd", "2g", 0, 0.5, 0.6294], ["Sb", "1c", 0.5, 0.5, 0.5], ["As", "1d", 0, 0, 0.5], ["As", "2g", 0, 0.5, 0.8793]], "relaxed_in": "r²SCAN", "starting_structure": "a calculated one from the Alexandria database"}, "values": {"mean_charges_e": {"Ba": 1.3, "Pd": -0.39, "Sb": 0.12, "As": -0.39}, "charges_of_unlike_sites_e": {"Pd1": -0.27, "Pd2": -0.27, "Pd3": -0.5, "As1": -0.31, "As2": -0.43}, "mean_basin_volumes_Å3": {"Ba": 24.7, "Pd": 20.4, "Sb": 23.5, "As": 21.8}}, "ground_state": {"method": "r²SCAN", "program": "our DFT code", "energy_above_hull_meV_per_atom": 40, "magnetic_order": "none"}, "run_times": {"this_property": ["Our DFT code, r²SCAN single point with Bader charges (10 atoms, 384 k-points): 71 s on 4 vCPUs (Intel Xeon)."]}}